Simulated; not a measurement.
{"material": "La₀.₅Bi₀.₅LuO₃/BaZr₀.₅Sn₀.₅O₃ on LaLuO₃(001)", "family": "junctions of perovskite oxides", "design": {"substrate": "LaLuO3", "face": "001", "first": "La0.5Bi0.5LuO3", "second": "BaZr0.5Sn0.5O3"}, "junction": "La₀.₅Bi₀.₅LuO₃/BaZr₀.₅Sn₀.₅O₃ on LaLuO₃(001)", "structure": "perovskite", "substrate": "LaLuO₃", "face": "(001)", "method": {"program": "dft", "version": "0.2.0 for most permittivities and relaxations of superlattices", "settings": "PAW at 520 eV. Each layer is relaxed in r²SCAN as a strained bulk crystal. Its band edges are those of a dielectric-dependent hybrid, which is PBE0 with its share of exact exchange set once to the inverse of the layer's electronic permittivity in r²SCAN. r²SCAN adds the shifts from a finer k-mesh and from spin–orbit coupling. The potentials at the atoms of an r²SCAN superlattice line up the two layers, whose middles are held while the interfaces relax, and the barriers are the mean of its two interfaces'."}, "check_against_measurements": {"summary": "The barrier for holes was compared with five measured junctions (Schafranek et al., 2011; Treske et al., 2015; Baniecki et al., 2017; Kim et al., 2019; Hoffmann et al., 2026), which are too few for a verdict. Two of the five are photoemission values that their authors think 0.3 and 0.4 eV too small, and two more junctions were left out since laboratories disagree. Its mean error was 0.58 eV in a value, more than the measured values' mean size of 0.34 eV, and 0.43 eV in a change between two junctions, which beats predicting no change (0.73 eV) only through one of the five. Two barriers calculated as 1.1 eV were measured as 0.16 and 0.30 eV, and one calculated as −0.54 eV as 0.15 eV. HSE06, which hadn't been chosen beforehand, did better on the same five, with 0.37 eV in a value and 0.16 eV in a change. The barrier for electrons did worse than predicting no change, with a mean error of 1.2 eV on six junctions, whose values were derived from valence offsets and gaps, or from tunnelling fits that their authors call underestimates (Kim et al., 2017 and 2019; Cho et al., 2021). Alloys and the gaps are unchecked.", "properties": {"barrier for holes": {"bar": "missed, with too few cases, an error in a change of 0.43 eV, against a bar of 0.35 and 0.73 for predicting no change, and an error in a value of 0.58 eV, against a bar of 0.17", "least_change_taken_as_resolved": "0.75 eV"}}, "failed": {"barrier for electrons": "an error in a change of 0.83 eV, against a bar of 0.13 and 0.27 for predicting no change"}}, "warnings": "An alloy is one small ordered cell, the interfaces are undoped, and the atoms don't vibrate. Whether a layer could be grown, or would relax its strain, separate or take another structure, is untested. Each bulk layer keeps a centre of inversion, so a ferroelectric is calculated unpolarised. The superlattice's free planes can polarise. In five junctions with a titanate, barring their moves in the plane changed the r²SCAN line-up by up to 0.05 eV. Relaxed in the DFT code's r²SCAN, eleven alloys' lattice constants lay from 0.1% below to 0.8% above the interpolated ones, so an alloy's strains can be out by that much. Two B cations in equal amounts are in rock-salt order, whose gap may be far from a random alloy's. The layers share an AO plane at one interface and a BO₂ plane at the other, and the barriers are the mean of the two. Those planes leave no charge even where the cations' valences differ, so any electron gas is left out.", "definitions": "The barrier for electrons is the second layer's conduction edge less the first's, and that for holes is the first's valence edge less the second's. Of the four methods, the last is the result, and the only one that the check against measurements speaks of. The substrate only sets the lattice in the plane. Strain is positive under tension, against a lattice that in an alloy is interpolated linearly between calculated ones.", "barriers_from_the_first_layer_into_the_second_eV": {"r²SCAN": {"electrons": 0.429, "holes": 0.745}, "HSE06": {"electrons": 0.48, "holes": 0.983}, "dielectric-dependent hybrid": {"electrons": 0.556, "holes": 1.122}, "that hybrid with spin–orbit coupling": {"electrons": 1.221, "holes": 1.156}}, "calculated_alignment": "straddling (type I)", "layers": [{"material": "La₀.₅Bi₀.₅LuO₃", "is_an_ordered_model_of_an_alloy": true, "strains_along_the_cell_vectors_in_the_plane_percent": [0.27, 0.27], "principal_strains_in_the_plane_percent": [0.27, 0.27], "strain_along_the_growth_percent": -0.08, "mean_bonds_A": {"Lu–O": 2.224}, "mean_B_O_B_angles_degrees": {"in the plane": 140.5, "across the plane": 138.8}, "electronic_permittivity_r2scan": 4.91, "share_of_exact_exchange": 0.204, "orbitals_of_the_edges_r2scan": {"valence": {"O 2p": 0.778, "Lu 4f": 0.067, "La 4f": 0.007, "Bi 6s": 0.131, "Bi 6p": 0.006}, "conduction": {"O 2s": 0.063, "O 2p": 0.186, "Lu 5d": 0.176, "La 5d": 0.016, "La 4f": 0.024, "Bi 6s": 0.011, "Bi 6p": 0.513}}, "gap_eV": {"r²SCAN": 3.542, "HSE06": 4.314, "dielectric-dependent hybrid": 4.693, "that hybrid with spin–orbit coupling": 3.992}, "structure_before_relaxing_A": {"symbols": ["O", "O", "O", "O", "O", "O", "O", "O", "O", "O", "O", "O", "Lu", "Lu", "Lu", "Lu", "La", "Bi", "La", "Bi"], "cell": [[5.915, 0.0, 0.0], [0.0, 5.915, 0.0], [0.0, 0.0, 8.329452]], "positions": [[1.330875, 1.626625, -0.208222], [4.288375, 1.330875, 0.208222], [1.626625, 4.584125, -0.208222], [4.584125, 4.288375, 0.208222], [0.29577, 0.0, 2.082363], [2.66173, 2.9575, 2.082363], [1.330875, 1.626625, 4.372948], [4.288375, 1.330875, 3.956504], [1.626625, 4.584125, 4.372948], [4.584125, 4.288375, 3.956504], [-0.29577, 0.0, 6.247089], [3.25327, 2.9575, 6.247089], [0.0, 0.0, 0.0], [2.9575, 2.9575, 0.0], [0.0, 0.0, 4.164726], [2.9575, 2.9575, 4.164726], [2.9575, 0.0, 2.082363], [0.0, 2.9575, 2.082363], [2.9575, 0.0, 6.247089], [0.0, 2.9575, 6.247089]]}, "structure_after_relaxing_A": {"symbols": ["O", "O", "O", "O", "O", "O", "O", "O", "O", "O", "O", "O", "Lu", "Lu", "Lu", "Lu", "La", "Bi", "La", "Bi"], "cell": [[5.915, 0.0, 0.0], [0.0, 5.915, 0.0], [0.0, 0.0, 8.336688]], "positions": [[1.120368, 1.838393, 7.732804], [4.01708, 1.082177, 0.422295], [1.89792, 4.832823, 7.914393], [4.794632, 4.076607, 0.603884], [0.692188, 0.246313, 2.084172], [2.164723, 3.218504, 2.084172], [1.120368, 1.838393, 4.772228], [4.01708, 1.082177, 3.746049], [1.89792, 4.832823, 4.59064], [4.794632, 4.076607, 3.56446], [5.222812, -0.246313, 6.252516], [3.750277, 2.696496, 6.252516], [0.0, 0.0, -0.0], [2.9575, 2.9575, -0.0], [0.0, -0.0, 4.168344], [2.9575, 2.9575, 4.168344], [2.976431, -0.248274, 2.084172], [-0.075133, 2.797004, 2.084172], [2.938569, 0.248274, 6.252516], [0.075133, 3.117996, 6.252516]]}}, {"material": "BaZr₀.₅Sn₀.₅O₃", "is_an_ordered_model_of_an_alloy": true, "strains_along_the_cell_vectors_in_the_plane_percent": [0.34, 0.34], "principal_strains_in_the_plane_percent": [0.34, 0.34], "strain_along_the_growth_percent": -0.29, "mean_bonds_A": {"Zr–O": 2.098, "Sn–O": 2.075}, "mean_B_O_B_angles_degrees": {"in the plane": 179.8, "across the plane": 179.7}, "electronic_permittivity_r2scan": 4.28, "share_of_exact_exchange": 0.234, "orbitals_of_the_edges_r2scan": {"valence": {"O 2p": 1.0}, "conduction": {"O 2s": 0.169, "O 2p": 0.121, "Zr 5s": 0.009, "Zr 4d": 0.288, "Sn 5s": 0.407, "Ba 5p": 0.005}}, "gap_eV": {"r²SCAN": 4.716, "HSE06": 5.777, "dielectric-dependent hybrid": 6.371, "that hybrid with spin–orbit coupling": 6.369}, "structure_before_relaxing_A": {"symbols": ["O", "O", "O", "O", "O", "O", "O", "O", "O", "O", "O", "O", "Zr", "Sn", "Sn", "Zr", "Ba", "Ba", "Ba", "Ba"], "cell": [[5.915, 0.0, 0.0], [0.0, 5.915, 0.0], [0.0, 0.0, 8.319077]], "positions": [[1.330875, 1.626625, -0.207997], [4.288375, 1.330875, 0.207997], [1.626625, 4.584125, -0.207997], [4.584125, 4.288375, 0.207997], [0.295722, 0.0, 2.079769], [2.661778, 2.9575, 2.079769], [1.330875, 1.626625, 4.367535], [4.288375, 1.330875, 3.951542], [1.626625, 4.584125, 4.367535], [4.584125, 4.288375, 3.951542], [-0.295722, 0.0, 6.239308], [3.253222, 2.9575, 6.239308], [0.0, 0.0, 0.0], [2.9575, 2.9575, 0.0], [0.0, 0.0, 4.159538], [2.9575, 2.9575, 4.159538], [2.9575, 0.0, 2.079769], [0.0, 2.9575, 2.079769], [2.9575, 0.0, 6.239308], [0.0, 2.9575, 6.239308]]}, "structure_after_relaxing_A": {"symbols": ["O", "O", "O", "O", "O", "O", "O", "O", "O", "O", "O", "O", "Zr", "Sn", "Sn", "Zr", "Ba", "Ba", "Ba", "Ba"], "cell": [[5.915, 0.0, 0.0], [0.0, 5.915, 0.0], [2.2e-05, 0.0, 8.31149]], "positions": [[1.487088, 1.486466, 8.307439], [4.42851, 1.487031, 0.004061], [1.486512, 4.427969, 8.307429], [4.427934, 4.428534, 0.004051], [0.005707, 0.000157, 2.090216], [2.951804, 2.957657, 2.065529], [1.471021, 1.470469, 4.159806], [4.444577, 1.471034, 4.151694], [1.470445, 4.443966, 4.159796], [4.444001, 4.444531, 4.151684], [5.909315, -0.000157, 6.221274], [2.963218, 2.957343, 6.245961], [0.0, 0.0, 0.0], [2.9575, 2.9575, -0.0], [1.1e-05, 0.0, 4.155745], [2.957511, 2.9575, 4.155745], [2.957233, -0.000208, 2.077813], [0.000278, 2.957292, 2.077932], [2.957789, 0.000208, 6.233677], [-0.000256, 2.957708, 6.233558]]}}], "superlattice": {"thicknesses_A": {"BaZr₀.₅Sn₀.₅O₃": 22.9, "La₀.₅Bi₀.₅LuO₃": 27.1}, "atoms_held": [1, 3, 6, 8, 11, 14, 17, 20, 23, 26, 29, 31, 34, 36, 39, 42, 45, 48, 51, 53, 56, 59, 63, 66, 70, 73, 76, 79, 82, 85, 89, 92, 95, 98, 102, 105, 108, 111, 115, 118], "structure_before_relaxing_A": {"symbols": ["O", "O", "O", "O", "O", "O", "O", "O", "O", "O", "O", "O", "O", "O", "O", "O", "O", "O", "O", "O", "O", "O", "O", "O", "O", "O", "O", "O", "O", "O", "O", "O", "O", "Zr", "Zr", "Zr", "Sn", "Sn", "Sn", "Sn", "Sn", "Zr", "Zr", "Zr", "Ba", "Ba", "Ba", "Ba", "Ba", "Ba", "Ba", "Ba", "Ba", "Ba", "Ba", "O", "O", "O", "O", "O", "O", "O", "O", "O", "O", "O", "O", "O", "O", "O", "O", "O", "O", "O", "O", "O", "O", "O", "O", "O", "O", "O", "O", "O", "O", "O", "O", "O", "O", "O", "O", "O", "O", "O", "Lu", "Lu", "Lu", "Lu", "Lu", "Lu", "Lu", "Lu", "Lu", "Lu", "Lu", "Lu", "Lu", "La", "La", "La", "Bi", "Bi", "Bi", "La", "La", "La", "La", "Bi", "Bi", "Bi"], "cell": [[5.915, 0.0, 0.0], [0.0, 5.915, 0.0], [6e-05, 0.0, 49.950834]], "positions": [[1.487126, 1.486466, 49.946783], [1.487088, 1.486466, 8.307439], [1.48711, 1.486466, 16.618929], [4.428532, 1.487031, 8.315551], [4.428554, 1.487031, 16.627041], [1.486551, 4.427969, 49.946772], [1.486512, 4.427969, 8.307429], [1.486534, 4.427969, 16.618919], [4.427956, 4.428534, 8.315541], [4.427978, 4.428534, 16.627031], [0.005707, 0.000157, 2.090216], [0.005729, 0.000157, 10.401706], [0.005751, 0.000157, 18.713196], [2.951804, 2.957657, 2.065529], [2.951826, 2.957657, 10.377019], [2.951848, 2.957657, 18.688509], [1.471021, 1.470469, 4.159806], [1.471043, 1.470469, 12.471296], [1.471065, 1.470469, 20.782786], [4.444577, 1.471034, 4.151694], [4.444599, 1.471034, 12.463184], [4.444621, 1.471034, 20.774674], [1.470445, 4.443966, 4.159796], [1.470467, 4.443966, 12.471286], [1.470489, 4.443966, 20.782776], [4.444001, 4.444531, 4.151684], [4.444023, 4.444531, 12.463174], [4.444045, 4.444531, 20.774664], [5.909315, 5.914843, 6.221274], [5.909337, 5.914843, 14.532764], [2.963218, 2.957343, 6.245961], [2.96324, 2.957343, 14.557451], [2.963262, 2.957343, 22.868941], [0.0, 0.0, -0.0], [2.2e-05, 0.0, 8.31149], [4.4e-05, 0.0, 16.62298], [2.957522, 2.9575, 8.31149], [2.957544, 2.9575, 16.62298], [1.1e-05, 0.0, 4.155745], [3.3e-05, 0.0, 12.467235], [5.5e-05, 0.0, 20.778725], [2.957511, 2.9575, 4.155745], [2.957533, 2.9575, 12.467235], [2.957555, 2.9575, 20.778725], [2.957233, 5.914792, 2.077813], [2.957255, 5.914792, 10.389303], [2.957277, 5.914792, 18.700793], [0.000278, 2.957292, 2.077932], [0.0003, 2.957292, 10.389422], [0.000322, 2.957292, 18.700912], [2.957789, 0.000208, 6.233677], [2.957811, 0.000208, 14.545167], [5.914744, 2.957708, 6.233558], [5.914766, 2.957708, 14.545048], [5.914788, 2.957708, 22.856538], [1.120428, 1.838393, 24.336885], [1.120428, 1.838393, 32.673573], [1.120428, 1.838393, 41.010261], [4.01714, 1.082177, 25.363064], [4.01714, 1.082177, 33.699752], [4.01714, 1.082177, 42.03644], [4.01708, 1.082177, 0.422295], [1.89798, 4.832823, 24.518474], [1.89798, 4.832823, 32.855162], [1.89798, 4.832823, 41.19185], [4.794692, 4.076607, 25.544653], [4.794692, 4.076607, 33.881341], [4.794692, 4.076607, 42.218029], [4.794632, 4.076607, 0.603884], [0.692249, 0.246313, 27.024941], [0.692249, 0.246313, 35.361629], [0.692249, 0.246313, 43.698317], [2.164784, 3.218504, 27.024941], [2.164784, 3.218504, 35.361629], [2.164784, 3.218504, 43.698317], [1.120428, 1.838393, 29.712997], [1.120428, 1.838393, 38.049685], [1.120428, 1.838393, 46.386373], [4.01714, 1.082177, 28.686818], [4.01714, 1.082177, 37.023506], [4.01714, 1.082177, 45.360194], [1.89798, 4.832823, 29.531409], [1.89798, 4.832823, 37.868097], [1.897981, 4.832823, 46.204785], [4.794692, 4.076607, 28.505229], [4.794692, 4.076607, 36.841917], [4.794692, 4.076607, 45.178605], [5.222872, 5.668687, 22.856597], [5.222872, 5.668687, 31.193285], [5.222872, 5.668687, 39.529973], [5.222873, 5.668687, 47.866661], [3.750337, 2.696496, 31.193285], [3.750337, 2.696496, 39.529973], [3.750337, 2.696496, 47.866661], [6.1e-05, -0.0, 24.940769], [6.1e-05, -0.0, 33.277457], [6.1e-05, -0.0, 41.614145], [2.95756, 2.9575, 24.940769], [2.95756, 2.9575, 33.277457], [2.95756, 2.9575, 41.614145], [2.9575, 2.9575, -0.0], [6.1e-05, -0.0, 29.109113], [6.1e-05, -0.0, 37.445801], [6.1e-05, -0.0, 45.782489], [2.95756, 2.9575, 29.109113], [2.95756, 2.9575, 37.445801], [2.95756, 2.9575, 45.782489], [2.976492, 5.666726, 27.024941], [2.976492, 5.666726, 35.361629], [2.976492, 5.666726, 43.698317], [5.839928, 2.797004, 27.024941], [5.839928, 2.797004, 35.361629], [5.839928, 2.797004, 43.698317], [2.93863, 0.248274, 22.856597], [2.93863, 0.248274, 31.193285], [2.93863, 0.248274, 39.529973], [2.93863, 0.248274, 47.866661], [0.075194, 3.117996, 31.193285], [0.075194, 3.117996, 39.529973], [0.075194, 3.117996, 47.866661]]}, "structure_after_relaxing_A": {"symbols": ["O", "O", "O", "O", "O", "O", "O", "O", "O", "O", "O", "O", "O", "O", "O", "O", "O", "O", "O", "O", "O", "O", "O", "O", "O", "O", "O", "O", "O", "O", "O", "O", "O", "Zr", "Zr", "Zr", "Sn", "Sn", "Sn", "Sn", "Sn", "Zr", "Zr", "Zr", "Ba", "Ba", "Ba", "Ba", "Ba", "Ba", "Ba", "Ba", "Ba", "Ba", "Ba", "O", "O", "O", "O", "O", "O", "O", "O", "O", "O", "O", "O", "O", "O", "O", "O", "O", "O", "O", "O", "O", "O", "O", "O", "O", "O", "O", "O", "O", "O", "O", "O", "O", "O", "O", "O", "O", "O", "O", "Lu", "Lu", "Lu", "Lu", "Lu", "Lu", "Lu", "Lu", "Lu", "Lu", "Lu", "Lu", "Lu", "La", "La", "La", "Bi", "Bi", "Bi", "La", "La", "La", "La", "Bi", "Bi", "Bi"], "cell": [[5.915, 0.0, 0.0], [0.0, 5.915, 0.0], [6e-05, 0.0, 49.950834]], "positions": [[1.11944, 1.754064, 49.483509], [1.487088, 1.486466, 8.307439], [1.480968, 1.483249, 16.566609], [4.428532, 1.487031, 8.315551], [4.426925, 1.493219, 16.671389], [1.757977, 4.810387, 49.548237], [1.486512, 4.427969, 8.307429], [1.473322, 4.426186, 16.564229], [4.427956, 4.428534, 8.315541], [4.419727, 4.431334, 16.671488], [0.150435, 0.020054, 2.052478], [0.005729, 0.000157, 10.401706], [0.150866, -0.000612, 18.722728], [2.804782, 2.96769, 2.09945], [2.951826, 2.957657, 10.377019], [2.795854, 2.958097, 18.679362], [1.500981, 1.424079, 4.225242], [1.471043, 1.470469, 12.471296], [1.479704, 1.457628, 20.992031], [4.466614, 1.470691, 4.108261], [4.444599, 1.471034, 12.463184], [4.419814, 1.459329, 20.574757], [1.439779, 4.403977, 4.225618], [1.470467, 4.443966, 12.471286], [1.533806, 4.528153, 20.996588], [4.433532, 4.44961, 4.100278], [4.444023, 4.444531, 12.463174], [4.463708, 4.423549, 20.583528], [5.871832, 5.908605, 6.221099], [5.909337, 5.914843, 14.532764], [2.993159, 2.955029, 6.256869], [2.96324, 2.957343, 14.557451], [3.297757, 2.775843, 22.790751], [-0.078882, 0.009141, -0.06975], [2.2e-05, 0.0, 8.31149], [0.012259, -0.000152, 16.62529], [2.957522, 2.9575, 8.31149], [2.941258, 2.959991, 16.622019], [0.009016, -0.015224, 4.151106], [3.3e-05, 0.0, 12.467235], [-0.028434, 0.015311, 20.793034], [2.945685, 2.942087, 4.15987], [2.957533, 2.9575, 12.467235], [2.994151, 3.000005, 20.774467], [2.944511, 5.883399, 2.144296], [2.957255, 5.914792, 10.389303], [2.95175, 5.931499, 18.694641], [0.008057, 2.914311, 2.156638], [0.0003, 2.957292, 10.389422], [-0.010737, 2.955083, 18.67013], [2.961778, -0.008739, 6.249501], [2.957811, 0.000208, 14.545167], [5.912382, 2.950864, 6.250687], [5.914766, 2.957708, 14.545048], [5.944209, 3.047493, 22.811348], [1.313247, 1.6627, 24.497084], [1.120428, 1.838393, 32.673573], [1.126439, 1.836745, 40.998354], [4.07919, 1.048074, 25.230281], [4.01714, 1.082177, 33.699752], [4.026259, 1.095981, 42.040604], [4.1112, 1.080483, 0.104329], [1.943073, 4.809655, 24.486689], [1.89798, 4.832823, 32.855162], [1.894727, 4.832335, 41.177935], [4.861231, 4.024364, 25.479691], [4.794692, 4.076607, 33.881341], [4.785479, 4.091782, 42.219043], [4.877433, 4.076447, 0.097578], [0.714586, 0.175736, 27.049116], [0.692249, 0.246313, 35.361629], [0.713098, 0.248516, 43.682408], [2.175308, 3.254494, 27.035923], [2.164784, 3.218504, 35.361629], [2.146145, 3.231543, 43.68064], [1.130541, 1.833994, 29.712243], [1.120428, 1.838393, 38.049685], [1.189808, 1.793083, 46.446795], [4.017148, 1.083908, 28.651502], [4.01714, 1.082177, 37.023506], [4.036455, 1.089949, 45.36787], [1.886842, 4.815611, 29.567035], [1.89798, 4.832823, 37.868097], [1.92279, 4.853992, 46.182423], [4.789656, 4.086895, 28.469196], [4.794692, 4.076607, 36.841917], [4.795515, 4.099677, 45.173388], [5.408418, 5.86715, 22.797872], [5.217063, 5.664815, 31.193226], [5.222872, 5.668687, 39.529973], [5.313915, 5.673656, 47.856965], [3.760431, 2.694335, 31.190048], [3.750337, 2.696496, 39.529973], [3.71555, 2.730683, 47.803255], [0.081949, -0.007727, 24.966499], [6.1e-05, 0.0, 33.277457], [0.007357, 0.010107, 41.609274], [2.940447, 2.931925, 24.959181], [2.95756, 2.9575, 33.277457], [2.949109, 2.960877, 41.60868], [2.991449, 3.005595, -0.056107], [0.006733, -0.001262, 29.111766], [6.1e-05, 0.0, 37.445801], [0.03836, 0.034418, 45.749383], [2.969905, 2.965664, 29.111303], [2.95756, 2.9575, 37.445801], [2.915288, 2.958649, 45.757434], [3.004735, 5.684829, 26.980304], [2.976492, 5.666726, 35.361629], [2.998198, 5.669777, 43.70092], [5.868974, 2.813248, 27.012395], [5.839928, 2.797004, 35.361629], [5.814989, 2.822901, 43.69863], [2.949504, 0.253863, 22.906446], [2.936314, 0.249725, 31.196551], [2.93863, 0.248274, 39.529973], [2.917504, 0.281187, 47.824848], [0.089741, 3.121987, 31.191582], [0.075194, 3.117996, 39.529973], [-0.018936, 3.179037, 47.979993]]}}, "run_times": ["r²SCAN relaxation of a strained layer in the DFT code, 4 runs (20 atoms): 49 to 123 s each on 16 vCPUs (Intel Xeon).", "r²SCAN bands and permittivity of a strained layer in the DFT code, 2 runs (20 atoms): 127 to 168 s each on 16 vCPUs (AMD EPYC, Intel Xeon).", "r²SCAN, HSE06, dielectric-dependent hybrid and spin–orbit levels of a strained layer in the DFT code, 2 runs (20 atoms): 278 to 440 s each on 16 vCPUs (Intel Xeon).", "r²SCAN relaxation of the superlattice (120 atoms): 493 s on 16 vCPUs (Intel Xeon)."]}